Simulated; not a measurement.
{"formula": "Y6MnS8", "space_group": "Fm-3m", "property": "magnetic moments under pressure", "method": {"name": "r²SCAN, from cells of slightly less and more volume with the shape and atoms relaxed, at 0 K", "program": "dft", "known_error": "In our tests of r²SCAN on three strongly magnetic metals, the net moment's fall with pressure was within 12% of the measured one in two of them, but three times too small in YFe₂, and in 29 crystals whose d ln m/d ln V was 1 or more, another meta-GGA found no magnetic order in half, and typically differed by a factor of two in the rest."}, "notes": ["The remaining notes are on the crystal's structure and ground state.", "Without a U, r²SCAN can turn an insulating sulfide or selenide with moments into a metal, as r²SCAN did GaV₄S₈ in our tests, though most such metals had no gap in HSE06 either.", "r²SCAN can give a metal moments that are too large, or that the real one lacks, and can choose the wrong order."], "caution": "The crystal's structure or ground state is in some doubt; see the notes after the results.", "values": {"log_moment_slope_with_log_volume": 0.05, "hydrostatic_bulk_modulus_GPa": 86.8}, "structure": {"cell": {"a": 10.982}, "sites": [["Y", "24d", 0, 0.25, 0.25], ["Mn", "4a", 0, 0, 0], ["S", "8c", 0.25, 0.25, 0.25], ["S", "24e", 0.2414, 0, 0]], "relaxed_in": "r²SCAN", "starting_structure": "a calculated one from the Alexandria database"}, "ground_state": {"method": "r²SCAN", "program": "dft", "energy_above_hull_meV_per_atom": 44, "magnetic_order": "antiferromagnetic", "kind_of_order_is_decided_in_this_method": false}, "notes_on_the_results": {"notes": ["With 2% less and more volume (steps of 0.02 in ln V), and the shape and atoms relaxed, in the same magnetic order, the pressure changes by +1.81 and −1.66 GPa, which is a bulk modulus of 86.8 GPa.", "The integral of the spin density's size, which is 0.33 μB per atom, changes by −0.11% when squeezed and by +0.11% when stretched, so d ln m/d ln V is 0.05.", "The remaining notes are on the crystal's structure and ground state.", "The magnetic order is undecided, since the lowest states are too close to rank with confidence."]}, "run_times": {"this_property": ["r²SCAN relaxation in a fixed cell, 5 runs (30 atoms, 150 k-points, spin-polarised): from 48 s (1 step) to 2.0 min (3 steps) on 16 vCPUs (Intel Xeon), summing to 6.9 min."]}}